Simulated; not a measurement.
{"formula": "Ta3SBr7", "space_group": "Cm", "property": "Seebeck coefficient against doping and temperature", "of": {"carriers": "holes"}, "method": {"name": "Boltzmann equation at a constant relaxation time, on r²SCAN's bands with spin–orbit coupling and without rVV10", "program": "The DFT code and BoltzTraP2 26.3.1", "known_error": "In our tests on 18 doped crystals with gaps under 1 eV in r²SCAN, it missed 76 measured coefficients by 24 μV/K in the median, and nine in ten by under 100."}, "notes": ["BoltzTraP2 interpolated the bands from 92 k-points that symmetry leaves distinct, and misses further points near the edges by about 1 meV.", "Each mass is that of one parabolic band with as many holes and the same conductivity or Seebeck coefficient. Those are of the holes alone, and count the undoped crystal's own among them.", "The values without an axis are for grains of all orientations side by side. In so low a symmetry the axes are the conductivity's principal ones, which are found anew at each doping and temperature.", "While one sign of carrier conducts, the coefficient depends on how the relaxation time changes with energy, and not on its length. The second set of values has scattering in proportion to the density of states, which in doped crystals missed measurements by more, nearly always falling short, and sometimes had the wrong sign.", "The highest power factor is sought among the dopings of 10¹⁷ to 10²¹ per cm³ that give the coefficient the carriers' own sign, and leave the Fermi level within 0.5 eV of the gap.", "Doping only moves the Fermi level in the static crystal's bands, which is crude at 10²¹ per cm³. Phonon drag and polarons are left out, and whether the crystal can be so doped or so heated isn't calculated."], "caution": "Some of these results are doubtful; see the notes after them.", "structure": {"cell": {"a": 12.271, "b": 7.081, "c": 8.775, "beta": 133.88}, "sites": [["Ta", "2a", 0, 0, 0], ["Ta", "4b", 0.2015, 0.2007, 0.0014], ["S", "2a", -0.0016, 0, 0.7253], ["Br", "2a", 0.4367, 0, 0.2709], ["Br", "2a", 0.5209, 0, 0.7766], ["Br", "2a", 0.91, 0, 0.2203], ["Br", "4b", 0.1819, 0.2534, 0.2686], ["Br", "4b", 0.2736, 0.2463, 0.7758]], "relaxed_in": "r²SCAN+rVV10", "starting_structure": "a calculated one from the Materials Project"}, "values": {"net_doping_per_cm3": [1e+18, 1e+19, 1e+20, 1e+21], "seebeck_coefficient_microvolt_per_K": {"300 K": [751, 553, 354, 151], "600 K": [746, 583, 384, 181], "900 K": [-257, 274, 394, 196]}, "seebeck_coefficient_with_scattering_by_density_of_states_microvolt_per_K": {"300 K": [721, 523, 326, 135], "600 K": [673, 574, 376, 175], "900 K": [-463, -12, 382, 193]}, "seebeck_coefficient_by_axis_microvolt_per_K": {"best conducting": {"300 K": [746, 548, 349, 146], "600 K": [755, 579, 381, 177], "900 K": [-431, 198, 393, 193]}, "second": {"300 K": [755, 557, 358, 156], "600 K": [760, 588, 389, 186], "900 K": [-173, 342, 400, 201]}, "third": {"300 K": [753, 554, 356, 152], "600 K": [711, 582, 383, 179], "900 K": [104, 302, 388, 194]}}, "conductivity_over_relaxation_time_1e18_per_ohm_m_s": {"300 K": [0.0038, 0.038, 0.38, 3.3], "600 K": [0.0022, 0.022, 0.22, 1.9], "900 K": [0.02, 0.021, 0.15, 1.3]}, "conductivity_over_relaxation_time_by_axis_1e18_per_ohm_m_s": {"best conducting": {"300 K": [0.0048, 0.048, 0.47, 4.1], "600 K": [0.0027, 0.027, 0.27, 2.4], "900 K": [0.031, 0.025, 0.18, 1.6]}, "second": {"300 K": [0.0039, 0.039, 0.39, 3.4], "600 K": [0.0024, 0.023, 0.23, 2.1], "900 K": [0.018, 0.022, 0.16, 1.5]}, "third": {"300 K": [0.0027, 0.027, 0.27, 2.4], "600 K": [0.0016, 0.016, 0.15, 1.4], "900 K": [0.011, 0.017, 0.1, 0.93]}}, "undoped_seebeck_coefficient_microvolt_per_K": {"600 K": -430, "900 K": -320}, "undoped_seebeck_coefficient_with_scattering_by_density_of_states_microvolt_per_K": {"600 K": -706, "900 K": -490}, "undoped_seebeck_coefficient_by_axis_microvolt_per_K": {"best conducting": {"600 K": -667, "900 K": -469}, "second": {"600 K": -310, "900 K": -245}, "third": {"600 K": 110, "900 K": 28}}, "undoped_conductivity_over_relaxation_time_1e18_per_ohm_m_s": {"600 K": 0.00067, "900 K": 0.021}, "undoped_conductivity_over_relaxation_time_by_axis_1e18_per_ohm_m_s": {"best conducting": {"600 K": 0.0011, "900 K": 0.034}, "second": {"600 K": 0.00058, "900 K": 0.019}, "third": {"600 K": 0.00035, "900 K": 0.011}}, "undoped_carriers_of_each_sign_per_cm3": {"600 K": 8.2e+16, "900 K": 3.5e+18}, "fermi_level_below_the_valence_band_top_eV": {"300 K": [-0.18, -0.12, -0.06, 0.01], "600 K": [-0.4, -0.28, -0.16, -0.04], "900 K": [-0.53, -0.45, -0.28, -0.09]}, "conductivity_mass_in_electron_masses": {"300 K": [7.4, 7.4, 7.5, 8.5], "600 K": [13, 13, 13, 15], "900 K": [19, 19, 19, 21]}, "seebeck_mass_in_electron_masses": {"300 K": [7.4, 7.3, 7.2, 6.2], "600 K": [4.7, 4.7, 4.6, 4.1], "900 K": [3.5, 3.5, 3.5, 3.1]}, "highest_power_factor_over_relaxation_time_1e10_W_per_m_K2_s": {"300 K": 8.2, "600 K": 6.4, "900 K": 5.1}, "doping_at_that_power_factor_per_cm3": {"300 K": 6e+20, "600 K": 8e+20, "900 K": 9e+20}, "seebeck_coefficient_at_that_power_factor_microvolt_per_K": {"300 K": 196, "600 K": 202, "900 K": 203}, "gap_of_these_bands_eV": 1.0}, "ground_state": {"method": "r²SCAN+rVV10", "program": "dft", "energy_above_hull_meV_per_atom": 0, "magnetic_order": "none"}, "notes_on_the_results": {"notes": ["The undoped crystal's own electrons and holes change the coefficient by 10 μV/K or more up to 10¹⁸ per cm³ at 600 K and up to 10¹⁹ at 900 K, and the second set's often at heavier doping and lower temperature too. Those values, of which some even have their sign reversed, hang on the gap, and on giving electrons and holes the same relaxation time. r²SCAN usually makes a gap too narrow. HSE06 gives these bands a gap of 1.58 eV.", "The holes are so heavy that they may hop rather than move in bands, which the calculation assumes.", "The bands have a gap of 1.00 eV, against a gap of 1.00 eV without spin–orbit coupling.", "Within 0.3 eV of their top, the valence bands have maxima at the zone-boundary point k = (0.5, 0.5, −0.5) (2 valleys, in one spin–orbit branch), at the zone-boundary point k = (0.5, 0.5, −0.5) (one valley, in one spin–orbit branch, 0.01 eV lower), at a point near k = (0.44, 0, −0.57) (2 valleys, in one spin–orbit branch, 0.10 eV lower), at a point near k = (0.39, 0, −0.57) (2 valleys, in one spin–orbit branch, 0.14 eV lower) and further off at other points. Here k is in the reciprocal axes of the conventional cell. Valleys with a barrier of under 15 meV between them count as one. Where the coupling parts the spins, a valley that is named for a point may lie beside it.", "The undoped values hang on the gap, and the coefficient above all on the assumption that electrons and holes have the same relaxation time. At 600 K they hold only for a perfect crystal, since a real one's defects can outnumber so few carriers. At 300 K the gap is too wide for the sums to give them.", "The remaining notes are on the crystal's structure and ground state.", "At its size, the gap in r²SCAN+rVV10 is typically 20 to 40% too narrow, by our tests, and can be under half the real one."]}, "run_times": {"this_property": ["r²SCAN single point, 2 runs (11 atoms): 7 s (32 k-points) and 19 s (162 k-points) on 4 vCPUs (AMD EPYC).", "r²SCAN single point with band energies (11 atoms, 32 k-points, bands at 77 k-points): 11 s on 16 vCPUs (AMD EPYC).", "r²SCAN single point with band energies, 2 runs (11 atoms, 32 k-points): 10 s (bands at 15 k-points) and 14 s (bands at 31 k-points) on 4 vCPUs (AMD EPYC).", "r²SCAN+SOC single point with band energies, 2 runs (11 atoms, 32 k-points): 20 s (bands at 50 k-points) and 37 s (bands at 82 k-points) on 16 vCPUs (AMD EPYC).", "BoltzTraP2, band interpolation and Boltzmann transport (11 atoms, 10 bands, 92 irreducible k-points): 3 s on 4 vCPUs (AMD EPYC).", "BoltzTraP2, band interpolation and search for valleys (11 atoms, 10 bands, 92 irreducible k-points): 2 s on 4 vCPUs (AMD EPYC).", "Together these used 22 vCPU-minutes."]}}